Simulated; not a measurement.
{"formula": "WSe2", "space_group": "R3m", "property": "point defect", "of": {"defect": "Ta on W's site"}, "method": {"name": "DD-RSH-CAM supercell at one k-point, with the atoms held where r²SCAN+rVV10 left them after a search in PBEsol, and corrected for its size", "program": "VASP 6.6.1, with our DFT code for the band gap and the permittivities, and pydefect 0.10.1 for the correction", "known_error": "Four deep acceptors' levels were 0.4 to 1.2 eV deeper than measured."}, "notes": ["Charges from +2 to −1 were calculated, in a supercell of 48 atoms whose images lie 10.1 Å apart. There, at one mean-value k-point, away from Γ, VASP relaxed twelve defect structures with PBEsol, and then, with r²SCAN+rVV10, the best at each charge that the defect held. A relaxation stops, often at its first step in the second functional, once it is predicted to gain under 4 meV more in the first or 8 meV in the second, and that gain is counted. One that runs out of steps may have up to 50 meV left. The size correction (after Kumagai and Oba) uses a static permittivity of 6.3 to 14.6 by axis.", "Where Ta has a partly filled d or f shell, its levels are less sure, since its structures and spins come from semilocal functionals, and a hybrid too can misplace such a shell.", "Each charge's spin was chosen at a k-point that splits degenerate levels, and in PBEsol unless another came close there, so a higher one may be the true one. Only the nearest neighbours are listed, so longer bonds may be left out.", "A shallow level's depth isn't the hybrid's own, since the model takes its mass and permittivity from the study in r²SCAN.", "Spin–orbit coupling is left out, though it is strong in the 5d shell of Ta, so any level or spin that involves that shell is less sure.", "The remaining notes are on the crystal's structure and ground state.", "The gap in r²SCAN+rVV10 is typically 20 to 30% too narrow, by our tests.", "With spin–orbit coupling a gap in r²SCAN+rVV10 is usually too narrow, so it needn't be nearer the real one than the gap without."], "structure": {"cell": {"a": 3.302, "c": 19.741}, "sites": [["W", "3a", 0, 0, 0], ["Se", "3a", 0, 0, 0.2491], ["Se", "3a", 0, 0, 0.4177]], "relaxed_in": "r²SCAN+rVV10", "starting_structure": "a calculated one from the Alexandria database"}, "values": {"host_band_gap_eV": 1.54, "stable_charges": [0, -1], "transition_levels": [{"charges": "0/-1", "above_valence_band_eV": 0.09, "below_conduction_band_eV": 1.45, "kind": "shallow acceptor"}]}, "ground_state": {"method": "r²SCAN+rVV10", "program": "our DFT code", "energy_above_hull_meV_per_atom": 0, "magnetic_order": "none"}, "notes_on_the_results": {"notes": ["VASP then ran DD-RSH-CAM on two of the defect's structures and on the perfect cell, with the atoms held. Those are the states that were stable in r²SCAN or might become so, with any other spin that lay lowest in PBEsol but that neither of the two could hold, and the hybrid hasn't tested any other charge. The valence-band top is the perfect cell's highest level, moved by r²SCAN's step from its k-point to the true top, and the gap of 1.5 eV is DD-RSH-CAM's by our DFT code. These values leave out spin–orbit coupling, which narrows the ground state's gap by 0.15 eV. DD-RSH-CAM's share of exact exchange falls from 100% at short range to 9% at long range, which is the inverse of the crystal's electronic permittivity, and is half way between at 0.4 Å. Where a band edge is made of d levels whose shell isn't full, DD-RSH-CAM's gap can be far too wide: by 1 to 3 eV in the monoxides from MnO to NiO (Liu et al., 2020, J. Phys.: Condens. Matter 32, 015502). In our tests it is 0.7 eV too wide in TiO₂, whose shell is empty, and in LiCoO₂, whose cobalt has no moment, it is 6.5 eV where HSE06 gives 4.2.", "As the Fermi level rises through the gap, the defect's charge goes from 0 to −1. (0/−1) is shallow: no deeper state of its hole was found, and a hydrogen-like model with a calculated band mass of 0.84 free-electron masses binds it by roughly 0.094 eV. No positive state was found to be stable in the gap.", "Counting from the valence-band top, the study from r²SCAN+rVV10's energies, in HSE06's gap of 1.5 eV, has (0/−1) shallow, about 0.094 eV from the valence-band top by a hydrogen-like model.", "At a charge of −1, it has 6 Se at 2.57 Å, where W had 6 Se at 2.53 Å."]}, "run_times": {"this_property": ["Our DFT code, r²SCAN DFPT permittivity and Born charges with their ground state (3 atoms, 256 k-points, further k-points of its own for the field's response): 20 s on 4 vCPUs (AMD EPYC).", "Our DFT code, RPA@r²SCAN dielectric matrix at one q-point with its ground state (3 atoms, 16 k-points, 558 empty bands, 150 eV screening cutoff): 12 s on 4 vCPUs (Intel Xeon).", "Our DFT code, DD-RSH-CAM single point (3 atoms, 256 k-points): 24 s on 16 vCPUs (Intel Xeon).", "Our DFT code, DD-RSH-CAM's screened stand-in single point with band energies (3 atoms, 256 k-points, bands at 4 k-points): 30 s on 16 vCPUs (AMD EPYC).", "Our DFT code, r²SCAN single point, 2 runs (3 atoms): 5 s (196 k-points) and 8 s (722 k-points) on 4 vCPUs (AMD EPYC).", "Our DFT code, r²SCAN single point with band energies, 4 runs (3 atoms): from 5 s (196 k-points, bands at 26 k-points) to 8 s (196 k-points, bands at 112 k-points) on 4 vCPUs (AMD EPYC), summing to 24 s.", "Our DFT code, HSE06 single point with band energies (3 atoms, 256 k-points, bands at 4 k-points): 21 s on 16 vCPUs (AMD EPYC).", "Our DFT code, r²SCAN DFPT Γ-point phonons, permittivity and Born charges with their ground state (3 atoms, 256 k-points, further k-points of its own for the field's response): 15 s on 4 vCPUs (AMD EPYC).", "pydefect, finite-size charge corrections, 14 runs: 2 to 3 s each on 4 vCPUs, summing to 32 s.", "Its runs, timed or not, include those on the perfect crystal, and the semilocal search for the defect's structures."]}}